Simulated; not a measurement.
{"formula": "CsCuHg2Cl8", "space_group": "P-1", "property": "relaxed structure and formation energy", "method": {"name": "r²SCAN+rVV10", "program": "dft"}, "notes": ["DFT took every step of the relaxation. No distortion of lower symmetry was looked for, except any that an order of spins or orbitals brings, so the crystal may be unstable against one.", "The values with spin–orbit coupling rest on a further run, with no atom moved. All the others leave it out.", "The hull is built from a list of measured and predicted phases of these elements, in the same method. Most of those were relaxed by a learned potential and then loosely by DFT, which in a few left the potential's cell as it was.", "In our tests the cohesive energies of 22 transition metals missed by 0.4 eV per atom on average, and a compound carries its elements' errors in proportion.", "A label such as Cl1 counts that element's sites, in the structure's order.", "The formation energy is relative to bcc Cs, fcc Cu, solid Hg and Cl₂ molecules.", "Our list of phases has no other structure of this formula, so none was compared.", "r²SCAN binds monovalent Cu in halides too weakly against divalent Cu and the metal, by 0.3 to 0.5 eV for each Cu atom in our tests against measurement. So it makes the real CuCl, CuBr and CuI unstable, and halides with less Cu too stable."], "caution": "Some of these results are doubtful; see the notes after them.", "structure": {"cell": {"a": 5.807, "b": 7.187, "c": 8.797, "alpha": 72.45, "beta": 79.89, "gamma": 94.74}, "sites": [["Cs", "1a", 0, 0, 0], ["Cu", "1b", 0, 0, 0.5], ["Hg", "2i", 0.306, 0.5309, 0.3263], ["Cl", "2i", 0.0793, 0.7687, 0.7013], ["Cl", "2i", 0.3204, 0.9786, 0.3415], ["Cl", "2i", 0.2114, 0.3413, 0.6028], ["Cl", "2i", 0.5622, 0.2926, 0.9466]], "relaxed_in": "r²SCAN+rVV10", "before_relaxation": {"source": "a calculated one from the Alexandria database", "space_group": "P-1", "cell": {"a": 6.935, "b": 7.373, "c": 9.2, "alpha": 72.91, "beta": 73.06, "gamma": 80.03}, "sites": [["Cs", "1a", 0, 0, 0], ["Cu", "1b", 0, 0, 0.5], ["Hg", "2i", 0.4832, 0.4969, 0.2966], ["Cl", "2i", 0.1159, 0.7836, 0.6833], ["Cl", "2i", 0.2352, 0.8992, 0.3157], ["Cl", "2i", 0.2885, 0.3235, 0.5321], ["Cl", "2i", 0.3452, 0.3429, 0.9542]]}}, "values": {"formation_energy_eV_per_atom": -1.011, "energy_above_hull_meV_per_atom": 52, "cohesive_energy_eV_per_atom": 2.42, "band_gap_eV": 0.85, "gap_is_direct": false, "least_direct_gap_eV": 0.88, "density_g_per_cm3": 4.29, "volume_Å3_per_atom": 28.42, "magnetic_order": "none", "formation_energy_with_spin_orbit_eV_per_atom": -1.009, "band_gap_with_spin_orbit_eV": 0.85, "least_direct_gap_with_spin_orbit_eV": 0.87, "dimensions_of_bonding": 3, "is_polar": false, "nearest_neighbours_Å": {"Cu–Cl": 2.17, "Hg–Cl": 2.31, "Cs–Cl": 3.44}, "neighbours": {"Cs": "10 Cl at 3.44 to 3.77 Å [2 more Cl at 4.48 Å]", "Cu": "6 Cl (2 at 2.17, 2 at 2.18 and 2 at 3.09 Å) [CuCl₄ square]", "Hg": "6 Cl (2 at 2.31 to 2.34 and 4 at 3.07 to 3.26 Å, the nearest two 174° apart)", "Cl1": "1 Cu at 2.18 Å, 1 Hg at 3.07 Å (Cu–Cl–Hg 91°) and 1 Cs at 3.49 Å", "Cl2": "1 Cu at 2.17 Å and 1 Cs at 3.77 Å", "Cl3": "3 Hg (1 at 2.34, 1 at 3.10 and 1 at 3.23 Å), 1 Cu at 3.09 Å and 1 Cs at 3.54 Å", "Cl4": "1 Hg at 2.31 Å and 2 Cs at 3.44 and 3.61 Å"}, "shortest_distances_of_other_pairs_Å": {"Cu–Hg": 3.8}, "lowest_mixture_of_other_formulas": [{"formula": "CsHg5Cl11", "space_group": "C2/m", "share_of_atoms": 0.472, "formation_energy_eV_per_atom": -1.046, "structure_is_from": "the Materials Project"}, {"formula": "Cs2CuHgCl6", "space_group": "I4/mmm", "share_of_atoms": 0.278, "formation_energy_eV_per_atom": -1.504, "structure_is_from": "Alexandria"}, {"formula": "CuCl2", "space_group": "C2/m", "share_of_atoms": 0.167, "formation_energy_eV_per_atom": -0.804, "structure_is_from": "the Materials Project"}, {"formula": "Cl2", "space_group": "Cmce", "share_of_atoms": 0.083, "formation_energy_eV_per_atom": -0.207, "structure_is_from": "the Materials Project"}], "energy_above_that_mixture_meV_per_atom": 52, "lower_form_from_a_second_start": {"space_group": "P-1", "cell": {"a": 6.828, "b": 6.549, "c": 8.963, "alpha": 56.27, "beta": 96.7, "gamma": 99.81}, "sites": [["Cs", "1a", 0, 0, 0], ["Cu", "1b", 0, 0, 0.5], ["Hg", "2i", 0.5613, 0.3624, 0.3679], ["Cl", "2i", 0.0854, 0.711, 0.7713], ["Cl", "2i", 0.3413, 0.9527, 0.3443], ["Cl", "2i", 0.1685, 0.2846, 0.5379], ["Cl", "2i", 0.5179, 0.3055, 0.9092]]}}, "notes_on_the_results": {"notes": ["The crystal's relaxation moved far from the starting structure.", "Through its 6 Cl, Cu shares edges with 4 Hg, and corners with 2 Hg. Through its 6 Cl, Hg shares edges with 2 Cu and 2 Hg, and corners with 1 Cu and 2 Hg (Hg–Cl–Hg 133°). That count leaves out Cs.", "The crystal's strongest bonds, judged by their lengths, formed layers before its relaxation, and now form a three-dimensional network. A bond that joins them, Cs–Cl, has shortened from 4.87 to 3.44 Å.", "Started from a learned potential's guess instead, DFT relaxes the crystal into another form, with space group P-1 and 27.36 Å³ per atom, which is 18 meV per atom lower, and which the energy above the hull doesn't count.", "Neighbours in that form: Cs has 12 Cl at 3.54 to 3.91 Å [CsCl₁₂ cuboctahedron; 2 more Cl at 4.69 Å]. Cu has 6 Cl (2 at 2.18, 2 at 2.19 and 2 at 2.99 Å) [CuCl₄ square]. Hg has 6 Cl (2 at 2.30 to 2.35 and 4 at 2.95 to 3.13 Å, the nearest two 175° apart). Cl1 has 1 Cu at 2.18 Å, 1 Hg at 3.06 Å (Cu–Cl–Hg 91°) and 2 Cs at 3.62 and 3.87 Å. Cl2 has 2 Hg at 2.35 and 2.95 Å, 1 Cu at 2.99 Å and 1 Cs at 3.54 Å. Cl3 has 1 Cu at 2.19 Å, 2 Hg at 3.07 and 3.13 Å and 1 Cs at 3.71 Å. Cl4 has 1 Hg at 2.30 Å and 2 Cs at 3.69 and 3.91 Å. The shortest Cu–Hg distance is 3.81 Å and Hg–Hg 3.91 Å.", "The other values and the later notes are of the crystal, and not of that form.", "No lower state came from starting with parallel or opposed spins.", "The band gap is indirect, from a point near k = (0.39, 0.11, 0.5) to a point near k = (−0.43, 0.2, 0.36). At their nearest, the two edges' k-points lie 0.28 Å⁻¹ apart. The least direct gap lies at the zone-boundary point k = (0.5, 0, 0.5). Here k is in the reciprocal axes of the conventional cell.", "At its size, the gap in r²SCAN+rVV10 is typically 20 to 40% too narrow, by our tests, and can be under half the real one."], "on_the_method": {"known_error": "On compounds with a large volume per atom in our tests, it missed measured formation enthalpies by 0.06 eV per atom and volumes by 1.7% on average. Its competing phases and elements may have used any of our builds. Put on one zero, their energies agreed within 0.13 meV per atom in nine of ten, but about one magnetic run in fifty ended in another state."}}, "run_times": {"relaxation_and_ground_state": ["The learned potential PET-MAD, first guess at the structure, which DFT may not use (12 atoms): 10 s on 4 vCPUs (Intel Xeon).", "r²SCAN+rVV10 single point, 7 runs: from 6 s (12 atoms, 36 k-points, spin-polarised) to 18 s (12 atoms, 144 k-points) on 16 vCPUs, summing to 73 s.", "r²SCAN+rVV10 single point, 3 runs (12 atoms): from 11 s (48 k-points, light settings) to 15 s (45 k-points) on 4 vCPUs (Intel Xeon), summing to 37 s.", "r²SCAN+rVV10 relaxation, 6 runs (12 atoms): from 4 s (30 k-points, 2 steps) to 55 s (60 k-points, 14 steps) on 16 vCPUs, summing to 1.9 min.", "r²SCAN+rVV10 single point with band energies, 2 runs (12 atoms, 80 k-points): 12 s (bands at 52 k-points) and 18 s (bands at 240 k-points) on 16 vCPUs (Intel Xeon).", "r²SCAN+rVV10+SOC single point with band energies (12 atoms, 45 k-points, bands at 15 k-points): 22 s on 16 vCPUs (Intel Xeon).", "Together these used 66 vCPU-minutes."]}}